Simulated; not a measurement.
{"formula": "In3ZrCl7", "space_group": "Cm", "property": "electric field gradients and quadrupole couplings", "method": {"name": "r²SCAN+rVV10", "program": "dft", "known_error": "In our tests on 74 crystals, 83 quadrupole couplings of various elements lay typically 10% from the measured ones, and within 25% four times in five, though small ones can be far off."}, "notes": ["The gradients are for atoms at rest. Vzz is the tensor's principal value of largest size. A coupling is the size of eQVzz/h, for the isotope's tabulated quadrupole moment Q (Stone, IAEA, INDC(NDS)-0833, 2021). A site's number counts its element's sites in the structure's order.", "Spin–orbit coupling is left out, which can move the gradients at and beside In. In our tests it moved some heavy elements' by next to nothing, and Bi's in Bi₂Se₃ by over half.", "The remaining notes are on the crystal's structure and ground state.", "The gap of a halide in r²SCAN+rVV10 is typically 25 to 35% too narrow, by our tests."], "caution": "Some of these results are doubtful; see the notes after them.", "structure": {"cell": {"a": 10.881, "b": 8.954, "c": 8.352, "beta": 124.18}, "sites": [["In", "2a", 0, 0, 0], ["In", "4b", -0.0003, 0.2936, 0.4436], ["Zr", "2a", 0.4941, 0, 0.9472], ["Cl", "2a", 0.0055, 0, 0.3554], ["Cl", "2a", 0.3128, 0, 0.0363], ["Cl", "2a", 0.6748, 0, 0.859], ["Cl", "4b", 0.1426, 0.3076, 0.204], ["Cl", "4b", 0.3573, 0.2025, 0.7122]], "relaxed_in": "r²SCAN+rVV10", "starting_structure": "a calculated one from the Alexandria database"}, "values": {"sites": {"In1": {"Vzz_1e21_V_per_m2": -3.37, "asymmetry": 0.2, "isotope": "115In", "quadrupole_coupling_size_MHz": 62.9, "highest_NQR_line_MHz": 10.4}, "In2": {"Vzz_1e21_V_per_m2": -10.2, "asymmetry": 0.18, "isotope": "115In", "quadrupole_coupling_size_MHz": 190, "highest_NQR_line_MHz": 31.6}, "Zr": {"Vzz_1e21_V_per_m2": -1.35, "asymmetry": 0.82, "isotope": "91Zr", "quadrupole_coupling_size_MHz": 5.76, "highest_NQR_line_MHz": 1.57}, "Cl1": {"Vzz_1e21_V_per_m2": -8.27, "asymmetry": 0.74, "Vzz_axis": "at 89° to its shortest bond (to In)", "isotope": "35Cl", "quadrupole_coupling_size_MHz": 16.3, "highest_NQR_line_MHz": 8.88}, "Cl2": {"Vzz_1e21_V_per_m2": 5.12, "asymmetry": 0.27, "Vzz_axis": "towards a neighbouring Zr", "isotope": "35Cl", "quadrupole_coupling_size_MHz": 10.1, "highest_NQR_line_MHz": 5.12}, "Cl3": {"Vzz_1e21_V_per_m2": 5.82, "asymmetry": 0.2, "Vzz_axis": "towards a neighbouring Zr", "isotope": "35Cl", "quadrupole_coupling_size_MHz": 11.5, "highest_NQR_line_MHz": 5.79}, "Cl4": {"Vzz_1e21_V_per_m2": 4.54, "asymmetry": 0.3, "Vzz_axis": "towards a neighbouring Zr", "isotope": "35Cl", "quadrupole_coupling_size_MHz": 8.98, "highest_NQR_line_MHz": 4.56}, "Cl5": {"Vzz_1e21_V_per_m2": 4.72, "asymmetry": 0.03, "Vzz_axis": "towards a neighbouring Zr", "isotope": "35Cl", "quadrupole_coupling_size_MHz": 9.33, "highest_NQR_line_MHz": 4.67}}}, "ground_state": {"method": "r²SCAN+rVV10", "program": "dft", "energy_above_hull_meV_per_atom": 43, "magnetic_order": "none"}, "notes_on_the_results": {"notes": ["By Löwdin's projections, Cl1's p orbital along the axis of Vzz holds 1.93 electrons, and the two across it 1.75 each on average; Cl2's p orbital along the axis of Vzz holds 1.73 electrons, and the two across it 1.84 each on average; Cl3's p orbital along the axis of Vzz holds 1.72 electrons, and the two across it 1.84 each on average. These counts move charge from anions to cations, so they compare only between sites with like neighbours, and to about 0.03 electron. In our tests an imbalance of under 0.2 electron followed the gradient poorly.", "Where the asymmetry is near 1, Vzz's sign and axis say little."]}, "run_times": {"this_property": ["r²SCAN+rVV10 single point with electric field gradients (11 atoms, 120 k-points): 7 s on 16 vCPUs (AMD EPYC).", "r²SCAN+rVV10 single point (11 atoms, 120 k-points): 8 s on 16 vCPUs (AMD EPYC).", "Together these used 4.0 vCPU-minutes."]}}